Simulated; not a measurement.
{"formula": "Mg2PtZn3", "space_group": "R-3m", "property": "surface energy and work function", "of": {"face": "(0 0 0 1)", "terminations": ["3 Zn, with Mg at 1.65 Å beneath it as cut", "Mg, with Pt at 0.49 Å beneath it as cut"]}, "method": {"name": "r²SCAN on a slab", "program": "dft", "known_error": "In our r²SCAN tests, work functions were 0.2 eV too low on average and up to 0.7 (37 faces of 16 crystals), and five elements' mean surface energies within 21% of measurement; compounds' are untested."}, "notes": ["The surface stress is rough: in our test on one face of a metal, it went from 0.8 to 1.9 N/m with the mesh and the thickness.", "The cut breaks 40.3 Mg–Zn (3.00 to 3.03 Å), 13.4 Pt–Zn (2.59 Å) and 4.5 Mg–Mg (3.30 Å) bonds per nm², for the two new faces together.", "The slab's two sides differ, so its energy and stress are their means, and any pair of numbers is in the order of the terminations.", "The slab is bare and stoichiometric. A learned potential (PET-OMat) chose its cut and starting positions, from which r²SCAN relaxed it, with its middle held. A reconstruction may have been missed, and no other thickness was tried.", "The values leave out spin–orbit coupling."], "structure": {"cell": {"a": 5.077, "c": 12.81}, "sites": [["Mg", "6c", 0, 0, 0.3712], ["Pt", "3a", 0, 0, 0], ["Zn", "9d", 0.5, 0, 0.5]], "relaxed_in": "r²SCAN", "starting_structure": "a calculated one from the Alexandria database", "slab": {"atoms": 24, "thickness_A": 17.1, "surface_cell": {"a": 5.07, "b": 5.08, "gamma": 120.0}}}, "values": {"mean_surface_energy_J_per_m2": 1.42, "work_function_eV": [4.65, 4.26], "mean_tensile_surface_stress_averaged_over_directions_N_per_m": 2.0, "outer_atoms_move_out_from_slab_middle_A": [{"Zn": 0.03}, {"Mg": 0.04}]}, "ground_state": {"method": "r²SCAN", "program": "dft", "energy_above_hull_meV_per_atom": 0, "magnetic_order": "none"}, "notes_on_the_results": {"notes": ["Another cut of this face gives 1.31 J/m², as the mean of its two sides.", "The remaining notes are on the crystal's structure and ground state.", "The crystal's relaxation began in space group C2/m with 6 atoms in the primitive cell, and ended within 0.03 Å of the higher symmetry of space group R-3m."]}, "run_times": {"this_property": ["The learned potential PET-OMat, first guess at the structure, which DFT may not use (6 atoms): 9 s on 4 vCPUs (Intel Xeon).", "The learned potential PET-OMat, screening and relaxations of candidate slabs, 4 runs (at most 112 atoms): from 52 s (1 face) to 3.5 min (12 faces) on 16 vCPUs (AMD EPYC), summing to 6.6 min.", "r²SCAN relaxation in a fixed cell, 7 runs (cell with vacuum): from 40 s (24 atoms, 56 k-points, 5 steps) to 2.1 min (48 atoms, 35 k-points, 5 steps) on 16 vCPUs, summing to 9.7 min.", "r²SCAN single point, 5 runs: from 45 s (6 atoms, 1,936 k-points) to 17 min (24 atoms, 121 k-points, cell with vacuum) on 4 vCPUs, summing to 28 min.", "r²SCAN single point, 9 runs: from 18 s (6 atoms, 2,178 k-points) to 3.1 min (48 atoms, 77 k-points, cell with vacuum) on 16 vCPUs, summing to 12 min.", "Together these used 9.4 vCPU-hours.", "These runs were for 7 cuts of its faces together."]}}